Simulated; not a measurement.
{"formula": "K2Li4BiSb", "space_group": "Pmm2", "property": "orbital make-up of the electronic states", "method": {"name": "r²SCAN+rVV10, with Löwdin's projections of the states", "program": "our DFT code", "known_error": "In our tests on 61 crystals, our DFT code and VASP agreed within 0.05 eV on a centre and 1 point on a share nine times in ten, but another choice of orbitals often changes a share by 10 to 60% of itself, and typically moves a centre by 0.1 eV, or by 0.3 for an early metal's d and 0.7 for a metal's p."}, "notes": ["Our DFT code projects the states on free atoms' orbitals, made orthogonal by Löwdin's method, and our own script averages over energy, so counts and shares are approximate.", "A shell's centre is the mean energy of the middle 80% of its filled states, over all its element's atoms, and its marks are the means around their 10% and 90% points. Its count includes its share of the bonds, so a formally empty shell has one too.", "Energies are from the valence-band top, and states are counted down to −17 eV. A shell may have gaps between its marks, so its centre is a mean and needn't be a level. Weight in a distant band can pull a mark far out, and the centre too.", "The shares of the highest filled and the lowest empty state are means over any states that are degenerate with them. Those within 0.3 eV can differ, since a flatter band nearby can outweigh that state.", "These states are calculated without spin–orbit coupling, which would split Bi 6p and Sb 5p.", "The remaining notes are on the crystal's structure and ground state.", "Without spin–orbit coupling, the gap in r²SCAN+rVV10 of a compound of Pb, Bi or Po can be far wider than the real one, as it is in PbTe and Bi₂Te₃.", "With spin–orbit coupling a gap in r²SCAN+rVV10 is usually too narrow, so it needn't be nearer the real one than the gap without."], "caution": "Some of these results are doubtful; see the notes after them.", "structure": {"cell": {"a": 4.803, "b": 7.114, "c": 6.492}, "sites": [["K", "1a", 0, 0, 0], ["K", "1d", 0.5, 0.5, 0.2232], ["Li", "2g", 0, 0.1961, 0.5026], ["Li", "2h", 0.5, 0.298, 0.7111], ["Bi", "1b", 0, 0.5, 0.7911], ["Sb", "1c", 0.5, 0, 0.4322]], "relaxed_in": "r²SCAN+rVV10", "starting_structure": "a calculated one from the Open Quantum Materials Database"}, "values": {"filled_shells": {"K 3p": {"electrons_per_atom": 6.0, "centre_eV": -14.9, "lower_mark_eV": -14.9, "upper_mark_eV": -14.9}, "Bi 6s": {"electrons_per_atom": 1.7, "centre_eV": -9.85, "lower_mark_eV": -9.9, "upper_mark_eV": -9.4}, "Bi 6p": {"electrons_per_atom": 4.8, "centre_eV": -1.25, "lower_mark_eV": -2.3, "upper_mark_eV": -0.6}, "Sb 5s": {"electrons_per_atom": 1.7, "centre_eV": -8.31, "lower_mark_eV": -8.4, "upper_mark_eV": -7.6}, "Sb 5p": {"electrons_per_atom": 4.8, "centre_eV": -1.39, "lower_mark_eV": -2.3, "upper_mark_eV": -0.6}}, "shares_within_0.3_eV_of_the_valence_band_top_percent": {"Bi 6p": 59, "Sb 5p": 36, "the rest": 5}, "shares_within_0.3_eV_of_the_conduction_band_bottom_percent": {"Sb 5s": 11, "Bi 6s": 11, "Bi 6p": 4, "Sb 5p": 3, "the rest": 70}, "shares_of_the_highest_filled_state_percent": {"Bi 6p": 60, "Sb 5p": 38, "the rest": 2}, "shares_of_the_lowest_empty_state_percent": {"Sb 5s": 15, "Bi 6s": 14, "the rest": 71}}, "ground_state": {"method": "r²SCAN+rVV10", "program": "our DFT code", "energy_above_hull_meV_per_atom": 1, "magnetic_order": "none"}, "notes_on_the_results": {"notes": ["The highest energy at which K 3p holds most of the states is −14.81 eV, and the next band begins 4.80 eV above that.", "The rest of the states lies in shells that aren't named, such as most elements' outer s, or in no orbital, as between the atoms. At the conduction-band bottom it is so large that the named shells are a poor description. Most metals' empty p shells aren't projected on, so their neighbours' counts and shares take in part of that weight."]}, "run_times": {"this_property": ["Our DFT code, r²SCAN+rVV10 single point with density of states (8 atoms, 80 k-points, 864-point k-mesh for the density of states): 31 s on 16 vCPUs (Intel Xeon)."]}}